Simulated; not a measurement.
{"formula": "SrCaO2", "space_group": "I4_1/amd", "property": "point defect", "of": {"defect": "Gd on Ca's site"}, "method": {"name": "HSE06 supercell at one k-point, with the atoms held where r²SCAN left them after a search in PBEsol, and corrected for its size, with the 4f electrons of Gd held in the core, as many as Gd³⁺ has", "program": "VASP 6.6.1, with our DFT code for the band gap and the permittivities, and pydefect 0.10.1 for the correction", "known_error": "This sort of defect wasn't checked systematically, but donors' levels deeper than 0.1 eV were 0.3 eV from measured ones on average, and anion vacancies' 0.5 eV; any level at which the 4f shell of Gd gains or loses an electron is missing, and so is any charge that needs one."}, "notes": ["Charges from +1 to −1 were calculated, in a supercell of 64 atoms whose images lie 10.0 Å apart. There, at one mean-value k-point, away from Γ, VASP relaxed eight defect structures with PBEsol, and then, with r²SCAN, the best at each charge that the defect held. A relaxation stops, often at its first step in the second functional, once it is predicted to gain under 4 meV more in the first or 8 meV in the second, and that gain is counted. One that runs out of steps may have up to 50 meV left. The size correction (after Kumagai and Oba) uses a static permittivity of 16 to 22 by axis.", "Only the nearest neighbours are listed, so longer bonds may be left out.", "The remaining notes are on the crystal's structure and ground state.", "The gap in r²SCAN is typically 20 to 30% too narrow, by our tests."], "caution": "Some of these results are doubtful; see the notes after them.", "structure": {"origin_choice": 2, "cell": {"a": 5, "c": 9.926}, "sites": [["Sr", "4a", 0, 0.75, 0.125], ["Ca", "4b", 0, 0.25, 0.375], ["O", "8e", 0, 0.25, 0.1351]], "relaxed_in": "r²SCAN", "starting_structure": "a calculated one from the Alexandria database"}, "values": {"host_band_gap_eV": 5.02, "stable_charges": [1, 0], "further_charges_may_be_stable": true, "transition_levels": [{"charges": "+1/0", "above_valence_band_eV": 5.0, "below_conduction_band_eV": 0.02, "kind": "shallow donor"}]}, "ground_state": {"method": "r²SCAN", "program": "our DFT code", "energy_above_hull_meV_per_atom": 35, "magnetic_order": "none"}, "notes_on_the_results": {"notes": ["VASP then ran HSE06 on two of the defect's structures and on the perfect cell, with the atoms held. Those are the states that were stable in r²SCAN or might become so, and the hybrid hasn't tested any other charge. The valence-band top is the perfect cell's highest level, moved by r²SCAN's step from its k-point to the true top, and the gap of 5.0 eV is HSE06's by our DFT code.", "As the Fermi level rises through the gap, the defect's charge goes from +1 to 0. (+1/0) is shallow: no deeper state of its electron was found, and a hydrogen-like model with a calculated band mass of 0.54 free-electron masses binds it by roughly 0.019 eV. No negative state was found to be stable in the gap.", "Counting from the valence-band top, the study from r²SCAN's energies, in the same gap, has (+1/0) shallow, about 0.019 eV from the conduction-band bottom by a hydrogen-like model.", "At a charge of +1, it has 6 O at 2.32 to 2.38 Å, where Ca had 6 O at 2.38 to 2.50 Å.", "The 4f electrons of Gd are held in the core, so any band edge, level or trapping that they would bring is left out. At a charge of −1 the extra electrons spread widely from each of the search's usual starting structures that settled in PBEsol, whose conduction band lies too low. So three distorted starting structures were relaxed again at a k-point where that band lies 0.76 eV higher. None gave a settled structure with those electrons localised in the gap. A DX centre isn't ruled out.", "A shallow level's depth isn't the hybrid's own, since the model takes its mass and permittivity from the study in r²SCAN. HSE06 often makes so wide a gap too narrow, by a few tenths of an eV or, in the widest, by over 2 eV, so levels may lie further from one edge or both than is given, and one just inside the true gap may be missed.", "The remaining notes are on the crystal's structure and ground state.", "Another structure of this formula, one from Alexandria in space group R-3m, lies 6 meV per atom below the crystal."]}, "run_times": {"this_property": ["Our DFT code, r²SCAN single point (8 atoms, 75 k-points): 4 s on 4 vCPUs (AMD EPYC).", "Our DFT code, HSE06 single point with band energies (8 atoms, 75 k-points, bands at 1 k-point): 17 s on 16 vCPUs (AMD EPYC).", "Our DFT code, r²SCAN single point with band energies (8 atoms, 147 k-points, bands at 4 k-points): 5 s on 4 vCPUs (AMD EPYC).", "Our DFT code, r²SCAN DFPT Γ-point phonons, permittivity and Born charges with their ground state (8 atoms, 75 k-points, further k-points of its own for the field's response): 26 s on 4 vCPUs (AMD EPYC).", "pydefect, finite-size charge corrections, 9 runs: 2 to 4 s each on 4 vCPUs (AMD EPYC), summing to 23 s.", "Its runs, timed or not, include those on the perfect crystal, and the semilocal search for the defect's structures."]}}